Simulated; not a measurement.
{"film": "amorphous In–Ga–Zn oxide (In:Ga:Zn = 2:3:1)", "defect": "one added H", "method": "Plane-wave PAW DFT in VASP 6.6.1, with the potentials In_d, Ga_d_GW, Zn, O and H, at 450 eV, in a periodic amorphous cell of about 72 metal atoms, made self-consistent at the one k-point (¼, ¼, ¼). Each run begins with a rough one in PBEsol, which in a charged cell gives a BRMIX warning, as it starts from neutral atoms. Every run is a single point at a structure that r²SCAN relaxed in our DFT code, in a cell that a learned potential had quenched. A defect's structure is a minimum from a search about one site. It needn't be the lowest there, nor its charge the stable one. The cell has one defect for about 100 O, and a uniform background cancels any charge. Its O are matched to the perfect film's by the least movement, which also names any vacant site, and a distance from the defect is from the nearest of that site and its H. r²SCAN and LAK are meta-GGAs, and HSE06 is a screened hybrid. A shift is a core electron's binding energy, as XPS sees it, less its element's mean in the perfect cell. An initial-state shift has no hole, and is that of the depth of r²SCAN's 1s level, for the metals too. A shift with the hole comes from the cost in total energy of taking an electron from one atom's O 1s, In 3d, Ga 2p or Zn 2p shell and out of the cell, while the valence electrons relax, without spin, and the atoms and the other core electrons are held. That cost less the 1s level's depth is set against its mean over eight O, or two atoms of that metal, drawn at random from the perfect cell, and the difference is added to the initial-state shift. A defect's cell is aligned with the perfect one on the levels of the half of the atoms that lie furthest from the defect. The atoms described are any hydroxyl's O, the nearest metal to any H on metal and, where electrons are trapped, the nearby metal or pair of metals whose spheres gain most s electrons in r²SCAN. Beside an H, those must also match the metals that hold the electrons in our DFT code. If that leaves no O or no metal, the most changed one is added, which is that within 4 Å whose 1s level the defect moves most, up or down. In, Ga and Zn count as bonded to O within 2.65, 2.35 and 2.5 Å, and to H within 2.45, 2.2 and 2.25, and H to O within 1.3.", "film's_making": "The film is modelled by 8 cubic, periodic and stoichiometric cells of 174 atoms, with no surface and no hydrogen of their own. A learned potential cooled each from a melt, at 10 K/ps from 1,900 to 700 K, at no pressure. r²SCAN relaxed the cells to zero pressure, though a cube keeps a shear stress of about 1 GPa, and aged them: it put a vacancy (neutral, and +2) or a proton at each O, or a hydride beside each metal atom, relaxed, undid that and relaxed again, and kept any form that was over 0.04 eV lower with no O–O or metal–metal bond. A wider search can still find lower ones. A sputtered or ALD film isn't made so, and its structure may differ.", "known_errors": "An initial-state shift can have the wrong sign beside a defect: in our first 450 or so defects, r²SCAN's hole added 0.4 to 1.0 eV at a hydroxyl, and took 0.3 to 1.0 eV from a metal with trapped electrons, 0.2 ± 0.1 from a hydride's metal and 0.1 ± 0.2 from an O beside a vacancy. Beside a charged defect that was alone, with no free carriers, the shifts would be roughly 0.2 eV higher for each positive charge and lower for each negative one, which can be 100% of them, and that isn't added. The few drawn atoms leave the zero of the shifts with a hole unsure by about 0.04 eV, or 8% of a shift of 0.5 eV. In five defects' cells, a cutoff of 600 eV or four k-points moved r²SCAN's shifts by at most 0.01 eV, or 2% of their mean size. Between gases, such shifts were within about 5% of those of PySCF with all electrons, though each metal had only two or three gases. No larger cell was tried, and no second code has repeated a film.", "lab_check": "Against hydroxyls' measured O 1s shifts in eight crystalline hydroxides and oxyhydroxides, r²SCAN's were 14% (0.16 eV) off on average, mostly too small, which passes our bar of 25%. LAK's and HSE06's were 12% off. In amorphous InGaZnO₄, ZnGa₂O₄ and ZnAl₂O₄, seven separations of O 1s from a metal's line, less the same in that metal's own oxide, were 92% (0.23 eV) off in r²SCAN, which misses that bar, though the sources themselves scatter by 0.1 to 0.3 eV. The shifts of metal–metal bonds in GaSe and InSe had the right sign and were 33% too small, but are too few for a test. No shift at a vacancy or a hydride was checked.", "series": "XPS shifts: added H atoms in amorphous In–Ga–Zn oxide (In:Ga:Zn = 2:3:1)", "cell": {"name": "cell 4, site 168", "atoms_with_no_defect": "In24 Ga36 Zn12 O102", "side_Å": 13.04, "film's_density_g/cm³": 5.81}, "charge": "+1", "hydrogen_is": "a hydroxyl", "atoms_within_4_Å_of_the_defect_or_described_below,_by_their_numbers_in_this_cell,_xyz_in_Å": "H 174: 0.00 0.00 0.00; O 81: 0.80 0.46 -0.35; O 104: -1.18 -1.13 1.04; O 162: -1.43 1.79 0.78; Ga 29: -1.50 0.40 2.00; In 21: 1.05 -0.78 -2.23; In 18: 0.29 2.60 -0.03; In 10: 2.57 -0.61 0.86; O 168: -0.82 -1.53 -2.45; O 100: 2.36 -1.65 -0.97; O 132: 1.46 -2.29 1.65; O 171: -2.95 -0.15 -1.19; Zn 64: -2.75 -1.63 -0.08; In 16: -0.49 -3.07 1.25; O 165: -0.48 0.82 3.44; In 19: -2.95 1.88 -0.78; O 105: -1.26 3.12 -1.54; O 139: 1.24 2.86 2.07; O 114: 0.77 0.66 -3.69; O 103: 3.54 1.26 0.73; O 87: 2.50 0.37 2.93", "about_this_form": ["The film doesn't go back once this defect is undone, so its changes include a lasting rearrangement."], "atoms": [{"line": "O 1s of atom 81", "is": "a hydroxyl's O", "neighbours_(and_how_many_O_each_metal_has)": "In at 2.23 Å (6 O), In at 2.26 Å (5 O), In at 2.40 Å (6 O); H at 0.984 Å", "from_the_defect_Å": 0.98, "in_the_perfect_film": "In at 2.02 Å (4 O), In at 2.08 Å (6 O), In at 2.18 Å (6 O)", "moved_from_there_Å": 0.39, "initial-state_shift_in_r²SCAN_eV": 0.86, "of_which_the_change_from_the_perfect_film_eV": 1.25, "shift_with_the_hole_eV": {"r²SCAN": 1.32, "LAK": 1.48, "HSE06": 1.34}}, {"line": "In 3d of atom 18", "is": "the most changed metal within 4 Å", "neighbours": "O at 2.07, 2.08, 2.23, 2.23, 2.29 and 2.32 Å; nearest metal Ga at 3.00 Å", "from_the_defect_Å": 2.61, "in_the_perfect_film": "O at 2.08, 2.10, 2.18, 2.24, 2.25 and 2.28 Å; nearest metal Ga at 2.96 Å", "moved_from_there_Å": 0.16, "initial-state_shift_in_r²SCAN_eV": 0.07, "of_which_the_change_from_the_perfect_film_eV": 0.29, "shift_with_the_hole_eV": {"r²SCAN": 0.1, "LAK": 0.12, "HSE06": 0.1}}], "other_atoms_within_4_Å": {"columns": "the atom (and its neighbours), its distance from the defect in Å, its initial-state shift in r²SCAN, and the change in that from the perfect film, in eV", "rows": ["O 104 (InGaZn) 1.94 0.10 0.16", "O 162 (In2Ga) 2.42 -0.30 0.13", "Ga 29 (4 O) 2.53 -0.14 0.10", "In 21 (5 O, was 4 O) 2.59 0.14 0.16", "In 10 (6 O) 2.78 0.00 0.17", "O 168 (In2Ga) 3.00 -0.20 -0.14", "O 100 (In2Ga) 3.03 -0.23 0.02", "O 132 (In2Ga) 3.18 -0.14 0.05", "O 171 (In2Zn) 3.18 -0.55 -0.18", "Zn 64 (4 O) 3.20 0.18 0.05", "In 16 (5 O) 3.35 0.28 0.09", "O 165 (InGaZn) 3.57 -0.19 0.10", "In 19 (6 O, was 5 O) 3.58 0.00 -0.07", "O 105 (In2GaZn) 3.70 0.35 -0.06", "O 139 (InGa2Zn) 3.74 0.04 0.07", "O 114 (InGa2) 3.83 0.70 0.20", "O 103 (InGa2) 3.83 -0.36 0.17", "O 87 (In3Ga) 3.87 0.01 0.15"]}, "initial-state_shifts_in_r²SCAN_of_the_cell's_101_O_other_than_a_hydroxyl's": {"mean_change_from_the_perfect_film_of_the_12_within_4_Å_eV": 0.06, "greatest_eV": {"here": 1.02, "at_the_same_sites_in_the_perfect_film": 1.05}, "number_over_+0.8_eV": {"here": 2, "at_the_same_sites_in_the_perfect_film": 1}}, "rough_addition_to_the_shifts_beside_the_defect_if_it_were_alone,_with_no_background_or_free_carriers,_as_a_point_charge_in_the_film's_calculated_static_permittivity_eV": 0.2, "mean_seconds_for_one_hole_on_16_vCPUs,_with_the_last_two_starting_from_r²SCAN's_orbitals": {"the start in PBEsol": 248, "r²SCAN": 430, "LAK": 486, "HSE06": 2666}, "run_times": ["r²SCAN ground state, with core levels and field gradients, in VASP, 2 runs (174 to 175 atoms): 643 to 665 s each on 16 vCPUs (Intel Xeon).", "single points with a core hole in r²SCAN, then LAK, then HSE06, in VASP, 2 runs (175 atoms): 3,152 to 4,511 s each on 16 vCPUs (AMD EPYC, Intel Xeon).", "LAK ground state, with core levels and field gradients, in VASP (175 atoms): 954 s on 16 vCPUs (AMD EPYC).", "HSE06 ground state, with core levels and field gradients, in VASP (175 atoms): 3,159 s on 16 vCPUs (Intel Xeon)."]}